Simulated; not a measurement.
{"formula": "Si", "crystal": "Si", "space_group": "Fd-3m", "property": "how much a point defect lowers the lattice thermal conductivity", "of": {"defect": "Na on Si's site", "site": "8a (0.125, 0.125, 0.125)", "charge": 0, "unpaired_electrons": 1, "masses_amu": {"Na": 23.0, "Si": 28.1}, "1e20_per_cm3_as_percent_of_the_atoms": 0.2}, "method": {"programs": "VASP 6.6.1, with our own scripts for the relaxations and force constants", "steps": ["The defect's spin and starting structure were taken from a separate search of ours in VASP, among several structures. By that search's energies in r²SCAN, set against HSE06's band edges, this is its stable charge for Fermi levels from 0.49 to 0.94 eV above the valence-band top, in a gap of 1.14 eV.", "The aim was to relax it in r²SCAN in supercells of 64 and 216 sites, and in HSE06 and PBEsol in 64, and to take its force constants from moving the nearby atoms by ±0.02 Å, for its scattering of phonons. The runs have a cutoff of 420 eV and one k-point, away from Γ, but for r²SCAN's relaxation in the small supercell, which has 4 symmetric ones."], "sites_in_the_supercells": {"small": 64, "large": 216}}, "no_result": "Relaxed in r²SCAN, in the small supercell with 4 symmetric k-points, its highest filled level reaches the lowest empty one of that spin. Its vibrations would then mix those levels, which force constants don't describe.", "structure": {"host": {"cell_in_Å": {"r²SCAN": {"a": 5.44}, "HSE06": {"a": 5.432}, "PBEsol": {"a": 5.436}}, "sites_in_r²SCAN": [["Si", "8a", 0.125, 0.125, 0.125]], "origin_choice": 2, "starting_structure": "a measured one from the Crystallography Open Database"}}, "run_times": ["r²SCAN relaxation in VASP, 3 runs (64 atoms): 505 to 1,605 s each on 32 vCPUs (AMD EPYC)."]}